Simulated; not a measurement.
{"formula": "MgV2O4", "space_group": "I4_1/a", "property": "surface energy and band edges", "of": {"face": "(1 0 1)", "termination": "half a plane of V, with Mg at 0.61 Å beneath it as cut"}, "method": {"name": "r²SCAN+U (U = 1 eV on V) on a slab, with HSE06 for the band edges that are marked so", "program": "dft", "known_error": "Magnets with a gap are untested, and on ten faces of other crystals ionisation energies were on average 0.8 eV too low in r²SCAN and 0.4 eV off in HSE06, and up to 1.7 and 1.1 too low. No slab in those tests had a U."}, "notes": ["The slab was started in the crystal's magnetic order, and no other was tried at the face.", "The band edges are the crystal's own, and leave out the face's states in the gap.", "The moments are sizes, for each element's outermost atoms, however deep those lie. Each is within a sphere whose radius is about 0.4 of its atom's shortest bond, so a change in that bond at the face changes the value by that alone.", "The cut leaves half of one plane on each side, and a face that ends in a whole plane can have very different values.", "The cut breaks 9.8 V–O (2.00 to 2.08 Å) and 6.5 Mg–O (1.97 Å) bonds per nm², for the two new faces together.", "The slab is bare and stoichiometric. A learned potential (PET-OMat) chose its cut and starting positions, from which r²SCAN+U relaxed it, with its middle held. A reconstruction may have been missed.", "The remaining notes are on the crystal's structure and ground state.", "In our tests on oxides, the gap in r²SCAN with a U missed measured ones by 0.5 eV on average, and was about as often too wide as too narrow.", "r²SCAN+U can choose the wrong magnetic order, or give one to a crystal that really has none.", "With a U, an order of the d orbitals can distort a crystal far more than it really does."], "caution": "Some of these results are doubtful; see the notes after them.", "structure": {"origin_choice": 2, "cell": {"a": 5.991, "c": 8.342}, "sites": [["Mg", "4a", 0, 0.25, 0.125], ["V", "8d", 0, 0, 0.5], ["O", "16f", 0.0083, 0.0189, 0.7396]], "relaxed_in": "r²SCAN+U (U = 1 eV on V)", "starting_structure": "a measured one from the Crystallography Open Database", "slab": {"atoms": 140, "thickness_A": 24.3, "surface_cell": {"a": 5.99, "b": 10.27, "gamma": 90.0}}}, "values": {"surface_energy_J_per_m2": 1.8, "ionisation_energy_eV": 3.45, "electron_affinity_eV": 2.04, "ionisation_energy_hse06_eV": 4.15, "electron_affinity_hse06_eV": 1.35, "gap_at_face_eV": 0.78, "filled_surface_states_above_valence_top_eV": 0.24, "empty_surface_states_below_conduction_bottom_eV": 0.4, "tensile_surface_stress_averaged_over_directions_N_per_m": -0.8, "outer_atoms_move_out_from_slab_middle_A": {"V": -0.11}, "moment_within_spheres_of_topmost_atoms_μB": {"V": 1.88}, "their_moment_within_spheres_in_the_crystal_μB": {"V": 1.5}}, "ground_state": {"method": "r²SCAN+U", "program": "dft", "energy_above_hull_meV_per_atom": 0, "magnetic_order": "antiferromagnetic"}, "notes_on_the_results": {"notes": ["In HSE06 the crystal and the slab may have their open shells in different states, so its band edges are less sure.", "In the slab's middle, the orbitals that have a U started from the crystal's own filling. Near its faces they went on from a thinner slab's, which had started from that too. The free atoms were slightly shaken. Some or all of the outer V ions ended in another filling than the crystal's. The outer ions' other fillings weren't searched, and one may lie lower.", "Another cut of this face, which the learned potential puts about as low or lower, wasn't calculated to the end or failed a check.", "The remaining notes are on the crystal's structure and ground state.", "The crystal's relaxation began in space group Fd-3m with 14 atoms in the primitive cell, and didn't keep that symmetry."]}, "run_times": {"this_property": ["The learned potential PET-OMat, first guess at the structure, which DFT may not use (28 atoms): 11 s on 4 vCPUs (AMD EPYC).", "The learned potential PET-OMat, screening and relaxations of candidate slabs, 4 runs: from 93 s (at most 96 atoms, 1 face) to 10 min (at most 200 atoms, 9 faces) on 16 vCPUs, summing to 16 min.", "r²SCAN+U single point, with its SCF unconverged (84 atoms, 16 k-points, spin-polarised, cell with vacuum): 65 min on 16 vCPUs (AMD EPYC).", "r²SCAN+U single point, with its SCF unconverged, 2 runs (140 atoms, 8 k-points, spin-polarised, cell with vacuum): 73 to 95 min each on 32 vCPUs (AMD EPYC).", "r²SCAN+U single point, unfinished (84 atoms, 16 k-points, spin-polarised, cell with vacuum): 5.0 h on 32 vCPUs (AMD EPYC).", "r²SCAN+U single point, 10 runs (spin-polarised): from 28 s (28 atoms, 54 k-points) to 82 min (84 atoms, 16 k-points, cell with vacuum) on 16 vCPUs, summing to 2.6 h.", "r²SCAN+U single point, 2 runs (28 atoms, spin-polarised): 93 s (48 k-points) and 3.0 min (40 k-points) on 4 vCPUs (AMD EPYC).", "r²SCAN+U single point, 4 runs (spin-polarised, cell with vacuum): from 15 min (140 atoms, 9 k-points) to 2.9 h (140 atoms, 15 k-points) on 32 vCPUs, summing to 5.5 h.", "r²SCAN+U single point, out of memory (140 atoms, 8 k-points, spin-polarised, cell with vacuum): 15 s on 32 vCPUs (AMD EPYC).", "r²SCAN+U relaxation in a fixed cell, 5 runs (spin-polarised): from 5.5 min (28 atoms, 40 k-points, 8 steps) to 51 min (84 atoms, 6 k-points, cell with vacuum, 9 steps) on 16 vCPUs (AMD EPYC), summing to 1.7 h.", "r²SCAN+U relaxation in a fixed cell, 4 runs (spin-polarised, cell with vacuum): from 35 min (140 atoms, 4 k-points, 8 steps) to 2.5 h (140 atoms, 4 k-points, 10 steps) on 32 vCPUs (AMD EPYC), summing to 6.8 h.", "r²SCAN+U relaxation in a fixed cell, with its SCF unconverged, 2 runs (140 atoms, spin-polarised, cell with vacuum): 25 min (4 k-points, 2 steps) and 2.9 h (12 k-points) on 32 vCPUs (AMD EPYC).", "r²SCAN+U relaxation in a fixed cell, with its SCF unconverged (84 atoms, 4 k-points, spin-polarised, cell with vacuum): 8.5 min on 16 vCPUs (AMD EPYC).", "r²SCAN+U relaxation in a fixed cell, out of memory (140 atoms, 12 k-points, spin-polarised, cell with vacuum): 27 s on 32 vCPUs (AMD EPYC).", "r²SCAN+U single point with band energies, 3 runs (140 atoms, spin-polarised, cell with vacuum): from 68 min (9 k-points, bands at 20 k-points) to 1.8 h (15 k-points, bands at 22 k-points) on 32 vCPUs, summing to 4.5 h.", "r²SCAN+U single point with band energies (28 atoms, 32 k-points, bands at 1 k-point, spin-polarised): 77 s on 4 vCPUs (AMD EPYC).", "HSE06 single point with band energies (28 atoms, 32 k-points, bands at 2 k-points, spin-polarised): 6.6 min on 16 vCPUs (Intel Xeon).", "HSE06 single point, with its SCF unconverged, 3 runs (84 atoms, spin-polarised, cell with vacuum): from 10 min (6 k-points) to 12 min (4 k-points) on 32 vCPUs (AMD EPYC), summing to 33 min.", "HSE06 single point, 3 runs (84 atoms, spin-polarised, cell with vacuum): from 3.1 h (4 k-points) to 5.4 h (6 k-points) on 32 vCPUs (AMD EPYC), summing to 12 h.", "Together these used 1382 vCPU-hours.", "These runs were for 6 cuts of its faces together."]}}